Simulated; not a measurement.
{"formula": "Rb3CoO3", "space_group": "P6_3/m", "property": "electric field gradients and quadrupole couplings", "method": {"name": "r²SCAN+U (U = 2.3 eV on Co)", "program": "dft", "known_error": "In our tests on 74 crystals, none a known magnet or with a U, 83 quadrupole couplings lay typically 10% from the measured ones, but small ones can be far off, and in four salts with nearly degenerate d orbitals Fe's Mössbauer splittings were mostly 1.6 to 3 times too large."}, "notes": ["The gradients are for atoms at rest. Vzz is the tensor's principal value of largest size. A coupling is the size of eQVzz/h, for the isotope's tabulated quadrupole moment Q (Stone, IAEA, INDC(NDS)-0833, 2021).", "The gradients are those of the magnetic state, whose order, uneven filling of the orbitals or slight distortion can give a site a gradient or an asymmetry that the structure's symmetry forbids. Where it makes a site's atoms differ, the largest is given. An NQR line leaves out the hyperfine field of that order, which would split it.", "The remaining notes are on the crystal's structure and ground state.", "In our tests on oxides, the gap in r²SCAN with a U missed measured ones by 0.5 eV on average, and was about as often too wide as too narrow.", "r²SCAN+U can choose the wrong magnetic order, or give one to a crystal that really has none."], "caution": "The crystal's structure or ground state is in some doubt; see the notes after the results.", "structure": {"cell": {"a": 8.023, "c": 5.77}, "sites": [["Rb", "6h", 0.3675, 0.0973, 0.25], ["Co", "2c", "1/3", "2/3", 0.25], ["O", "6h", 0.1277, 0.6944, 0.25]], "relaxed_in": "r²SCAN+U (U = 2.3 eV on Co)", "starting_structure": "a calculated one, made by putting other elements into a structure from the Materials Project or the Crystallography Open Database and relaxing it with the learned potential PET-OMat"}, "values": {"sites": {"Rb": {"Vzz_1e21_V_per_m2": 9.41, "asymmetry": 0.25, "isotope": "87Rb", "quadrupole_coupling_size_MHz": 30.4, "highest_NQR_line_MHz": 15.3}, "Co": {"Vzz_1e21_V_per_m2": 11.1, "asymmetry": 0.0, "Vzz_axis": "along c", "isotope": "59Co", "quadrupole_coupling_size_MHz": 112, "highest_NQR_line_MHz": 24.1}, "O": {"Vzz_1e21_V_per_m2": -3.22, "asymmetry": 0.41, "isotope": "17O", "quadrupole_coupling_size_MHz": 1.99, "highest_NQR_line_MHz": 0.58}}}, "ground_state": {"method": "r²SCAN+U", "program": "dft", "energy_above_hull_meV_per_atom": 0, "magnetic_order": "ferromagnetic"}, "notes_on_the_results": {"notes": ["By Löwdin's projections, Co's d orbitals hold 7.08 electrons, and dxy + dx²−y² − (dxz + dyz)/2 − dz² is −0.36, with z along the axis of Vzz. These counts move charge from anions to cations, so they compare only between sites with like neighbours, and to about 0.03 electron. A positive imbalance makes Vzz more positive, but uneven p orbitals, which aren't counted, often outweigh it.", "The remaining notes are on the crystal's structure and ground state.", "The electrons with a U may settle in several states, and this is the lowest that a search found in this cell."]}, "run_times": {"this_property": ["r²SCAN+U single point with electric field gradients (14 atoms, 200 k-points, spin-polarised): 9 s on 16 vCPUs (AMD EPYC).", "r²SCAN+U single point (14 atoms, 200 k-points, spin-polarised): 19 s on 16 vCPUs (Intel Xeon).", "Together these used 7.5 vCPU-minutes."]}}